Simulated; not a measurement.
{"formula": "Mg2In2S5", "space_group": "R3m", "property": "spin–orbit splittings at the band edges", "method": {"name": "r²SCAN with spin–orbit coupling", "program": "dft", "known_error": "In our tests on 11 semiconductors with no atom heavier than tellurium, r²SCAN's split-off energies were typically 5% under the measured ones (in Carrier and Wei, arXiv:cond-mat/0403409), while its gaps are usually too narrow, and its spin splittings have had only one test against measurement (Sakano et al., arXiv:1205.3005)."}, "notes": ["The bands, and so the gap, were made self-consistent with spin–orbit coupling, with no atom moved.", "Coordinates of k are in the reciprocal axes of the conventional cell.", "The remaining notes are on the crystal's structure and ground state.", "The gap in r²SCAN+rVV10 is typically 20 to 30% too narrow, by our tests."], "structure": {"cell": {"a": 4.049, "c": 43.906}, "sites": [["Mg", "3a", 0, 0, 0], ["Mg", "3a", 0, 0, 0.1615], ["In", "3a", 0, 0, 0.4103], ["In", "3a", 0, 0, 0.5808], ["S", "3a", 0, 0, 0.0916], ["S", "3a", 0, 0, 0.2189], ["S", "3a", 0, 0, 0.3524], ["S", "3a", 0, 0, 0.4798], ["S", "3a", 0, 0, 0.9457]], "relaxed_in": "r²SCAN+rVV10", "starting_structure": "a calculated one from the Alexandria database"}, "values": {"r²SCAN_gap_without_the_coupling_eV": 1.43, "r²SCAN_gap_with_the_coupling_eV": 1.43, "valence_top_at": "near k = (0.15, 0.16, 1.47)", "conduction_bottom_at": "Γ", "valence_spin_splitting_meV": 3, "conduction_spin_splitting_meV": 0, "conduction_spin_splitting_coefficient_α_eV_Å": "under 0.05"}, "ground_state": {"method": "r²SCAN+rVV10", "program": "dft", "energy_above_hull_meV_per_atom": 117, "magnetic_order": "none"}, "notes_on_the_results": {"notes": ["Without the coupling, neither edge is a threefold level that lies clear of the other bands, so no split-off energy is given.", "Spins at the valence edge: the band's two branches lie 2.9 meV apart. The edge is a valley away from the k-points at which time reversal makes them meet, so it has no linear coefficient.", "Spins at the conduction edge: the band's two branches lie within 1 meV of each other. Near Γ they have no splitting that is linear in k, or one with a coefficient under 0.05 eV Å. The fit gives about 0.042, which is too small to be resolved here."]}, "run_times": {"this_property": ["r²SCAN single point, 2 runs (9 atoms): 12 s (64 k-points) and 18 s (200 k-points) on 4 vCPUs (AMD EPYC).", "r²SCAN single point with band energies, 3 runs (9 atoms, 64 k-points): from 10 s (bands at 26 k-points) to 20 s (bands at 42 k-points) on 4 vCPUs (AMD EPYC), summing to 40 s.", "r²SCAN+SOC single point with band energies (9 atoms, 64 k-points, with a search for the band edges over many further k-points): 15 s on 16 vCPUs (AMD EPYC).", "Together these used 8.7 vCPU-minutes."]}}